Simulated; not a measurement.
{"material": "amorphous Si₀.₉Zr₀.₁O₂ on monolayer WS₂", "family": "amorphous insulators on monolayer channels", "design": {"channel": "WS2", "host": "Si", "guest": "Zr", "share": 0.1, "nitrogen": 0}, "what": "one cell of amorphous Si₀.₉Zr₀.₁O₂", "formula": "Zr4O76Si34", "method": "Quenched from the melt with the learned potential PET-MAD, which also gave the vibrations, and relaxed with its cell in r²SCAN (our DFT code). The gap with vibrations is from one snapshot, so its difference from the gap at rest is noisy. A gap is at Γ. It passes over one filled level for every 20 anions, and up to as many empty ones that are spread over fewer than ten atoms. The optical permittivity is from r²SCAN in VASP.", "check_against_measurements": {"summary": "This method failed its check, against 20 barriers for holes by photoemission on MoS₂ and WS₂ of one or more layers. A change of insulator was 1.31 eV off (root mean square), where 0.5 was allowed and predicting no change gives 1.28. The values were 1.0 eV off, and the worst, one each of TiO₂ and ZnO, 2.5 eV. Three changes of channel on silica were 0.95 eV off, against 0.57. Six conduction edges by internal photoemission were from 0.4 eV too low to 1.4 eV too high. These figures are from before hydrogen was tethered to the anions in the melt. The channel's gap, which the barrier for electrons subtracts, is unchecked, as are the density, the permittivity and the bonds.", "properties": {}}, "caveats": ["By our own rule, a cell is partly crystallised if its cations' strongest Bragg peak is over half a perfect crystal's. Glassy ones have 0.15 to 0.4 of it, and some lie between.", "The hybrid's gaps of these glasses can miss those of real films by about 2 eV either way. Silica's is 9.9 eV against a measured 8.9 (Afanas'ev and Stesmans, 2000)."], "quench_ps": 13.8, "partly_crystallised": false, "density_g_cm3": 2.399, "optical_permittivity_zz": 2.25, "gap_ev": {"r2scan": 5.385, "hse06": 6.575, "dielectric_dependent_pbe0": 9.418, "dielectric_dependent_pbe0_with_vibrations": 9.507}, "cations": {"Si": {"anions_around": 3.971, "median_bond_angstrom": 1.62}, "Zr": {"anions_around": 5.25, "median_bond_angstrom": 2.028}}, "largest_force_left_ev_angstrom": 0.041, "structure_from_learned_potential": {"lattice_angstrom": [[12.003, 0.0, 0.0], [0.0, 12.003, 0.0], [0.0, 0.0, 12.003]], "sites_fractional": [["O", 0.3313, 0.945, 0.5725], ["O", 0.7971, 0.755, 0.0756], ["O", 0.1368, 0.0225, 0.0527], ["Si", 0.4914, 0.2008, 0.4706], ["O", 0.6151, 0.3768, 0.9014], ["Zr", 0.4935, 0.9576, 0.0887], ["Si", 0.7441, 0.3554, 0.8685], ["O", 0.2799, 0.772, 0.2945], ["O", 0.6201, 0.0497, 0.1416], ["O", 0.5147, 0.3555, 0.7071], ["O", 0.1336, 0.2894, 0.458], ["O", 0.8673, 0.0696, 0.7972], ["O", 0.2666, 0.1821, 0.9878], ["O", 0.0411, 0.4809, 0.3157], ["O", 0.375, 0.1674, 0.3908], ["Si", 0.9203, 0.5402, 0.059], ["Si", 0.3594, 0.135, 0.9006], ["Zr", 0.3147, 0.7283, 0.9761], ["O", 0.0867, 0.6892, 0.3407], ["Si", 0.4977, 0.3519, 0.8404], ["O", 0.9541, 0.5833, 0.9347], ["Si", 0.3364, 0.9843, 0.7072], ["Si", 0.7361, 0.0748, 0.0754], ["Si", 0.9091, 0.5455, 0.8119], ["O", 0.2648, 0.4349, 0.0347], ["O", 0.6059, 0.9616, 0.5384], ["O", 0.4187, 0.0327, 0.9659], ["O", 0.6082, 0.5088, 0.5805], ["Si", 0.581, 0.7591, 0.9262], ["O", 0.9579, 0.2737, 0.2703], ["O", 0.798, 0.0149, 0.3713], ["O", 0.4908, 0.3334, 0.4927], ["Si", 0.2817, 0.4685, 0.9048], ["O", 0.7938, 0.1668, 0.1556], ["O", 0.3195, 0.0733, 0.1764], ["O", 0.747, 0.2517, 0.7821], ["Si", 0.3688, 0.6271, 0.5542], ["O", 0.9993, 0.848, 0.0637], ["Si", 0.2583, 0.8327, 0.6079], ["O", 0.1449, 0.0912, 0.5618], ["O", 0.9615, 0.1578, 0.5406], ["Si", 0.6187, 0.6405, 0.5461], ["O", 0.8321, 0.8617, 0.7517], ["O", 0.0214, 0.936, 0.8685], ["O", 0.949, 0.6175, 0.1671], ["Si", 0.2581, 0.5049, 0.1496], ["Si", 0.6191, 0.7087, 0.3103], ["Si", 0.9162, 0.9717, 0.3249], ["Si", 0.7167, 0.6471, 0.0899], ["O", 0.4703, 0.9683, 0.7265], ["O", 0.1949, 0.8349, 0.9673], ["O", 0.6585, 0.0645, 0.7281], ["Si", 0.5594, 0.0306, 0.6443], ["O", 0.4895, 0.1369, 0.5902], ["Si", 0.9505, 0.3093, 0.9952], ["Si", 0.0544, 0.5937, 0.249], ["O", 0.6774, 0.6354, 0.2157], ["O", 0.6689, 0.7447, 0.8272], ["O", 0.9929, 0.9576, 0.6511], ["O", 0.2412, 0.8865, 0.7341], ["O", 0.2554, 0.5997, 0.8987], ["O", 0.6658, 0.6519, 0.422], ["O", 0.4508, 0.7523, 0.8898], ["O", 0.8179, 0.3181, 0.9743], ["Si", 0.9297, 0.9536, 0.7702], ["Si", 0.9259, 0.1762, 0.1873], ["O", 0.4497, 0.2308, 0.8745], ["O", 0.0107, 0.4826, 0.7479], ["O", 0.0914, 0.2883, 0.6728], ["O", 0.0162, 0.307, 0.8784], ["O", 0.9997, 0.9601, 0.4316], ["Zr", 0.6382, 0.9912, 0.3785], ["O", 0.895, 0.8578, 0.2533], ["Si", 0.3808, 0.721, 0.221], ["O", 0.4693, 0.9818, 0.2901], ["Si", 0.7443, 0.1208, 0.8147], ["O", 0.4842, 0.69, 0.2973], ["O", 0.4904, 0.6851, 0.54], ["Zr", 0.1126, 0.3325, 0.3011], ["O", 0.5952, 0.8745, 0.9942], ["O", 0.2848, 0.6244, 0.4468], ["O", 0.9705, 0.0586, 0.2372], ["O", 0.9806, 0.419, 0.0704], ["O", 0.8675, 0.6546, 0.7476], ["Si", 0.0868, 0.914, 0.9857], ["O", 0.3076, 0.7107, 0.6405], ["O", 0.8172, 0.9674, 0.0728], ["Si", 0.209, 0.1274, 0.0978], ["O", 0.7091, 0.1076, 0.946], ["Si", 0.5023, 0.4243, 0.5934], ["O", 0.3896, 0.5007, 0.5953], ["O", 0.3512, 0.6128, 0.1372], ["O", 0.2048, 0.3991, 0.8202], ["O", 0.6411, 0.8398, 0.303], ["O", 0.9801, 0.1978, 0.0625], ["Si", 0.8764, 0.855, 0.1183], ["Si", 0.0857, 0.2177, 0.5589], ["Si", 0.3823, 0.0791, 0.2933], ["Si", 0.0801, 0.3699, 0.778], ["O", 0.801, 0.4644, 0.815], ["Si", 0.0202, 0.0326, 0.5437], ["O", 0.1514, 0.588, 0.1534], ["O", 0.3036, 0.0912, 0.7838], ["O", 0.607, 0.6577, 0.0123], ["O", 0.4, 0.8109, 0.1201], ["O", 0.7016, 0.714, 0.6224], ["O", 0.7851, 0.536, 0.0573], ["O", 0.1798, 0.8093, 0.499], ["Si", 0.7678, 0.7445, 0.7366], ["O", 0.1635, 0.2119, 0.1876], ["O", 0.4112, 0.4481, 0.8751], ["Si", 0.2039, 0.7227, 0.3968], ["O", 0.5883, 0.154, 0.3934], ["O", 0.2578, 0.4223, 0.2518]]}, "structure_after_r2scan": {"lattice_angstrom": [[12.42, -0.087, -0.264], [-0.087, 12.182, -0.157], [-0.264, -0.157, 11.609]], "sites_fractional": [["O", 0.3264, 0.9425, 0.5838], ["O", 0.801, 0.7459, 0.0763], ["O", 0.1237, 0.026, 0.049], ["Si", 0.4981, 0.1954, 0.4711], ["O", 0.6121, 0.375, 0.9064], ["Zr", 0.5053, 0.9397, 0.0977], ["Si", 0.7345, 0.3519, 0.8684], ["O", 0.2735, 0.7824, 0.2883], ["O", 0.6321, 0.0354, 0.1561], ["O", 0.5103, 0.3614, 0.7088], ["O", 0.145, 0.2928, 0.4638], ["O", 0.8626, 0.0656, 0.81], ["O", 0.2751, 0.1689, 0.9986], ["O", 0.0475, 0.4814, 0.3264], ["O", 0.3815, 0.154, 0.3981], ["Si", 0.9094, 0.5341, 0.0742], ["Si", 0.3714, 0.133, 0.9173], ["Zr", 0.3135, 0.7639, 0.9208], ["O", 0.0919, 0.6907, 0.3461], ["Si", 0.4929, 0.3537, 0.8458], ["O", 0.934, 0.5705, 0.9445], ["Si", 0.3586, 0.9777, 0.7187], ["Si", 0.7384, 0.064, 0.0818], ["Si", 0.8891, 0.5412, 0.8138], ["O", 0.2657, 0.4435, 0.0375], ["O", 0.6037, 0.9602, 0.5216], ["O", 0.435, 0.0341, 0.9833], ["O", 0.6042, 0.5063, 0.5685], ["Si", 0.5903, 0.759, 0.9066], ["O", 0.9626, 0.27, 0.2787], ["O", 0.8064, 0.018, 0.3761], ["O", 0.4925, 0.3265, 0.4896], ["Si", 0.2833, 0.4799, 0.908], ["O", 0.7965, 0.1595, 0.162], ["O", 0.2924, 0.0598, 0.1921], ["O", 0.7343, 0.2422, 0.7857], ["Si", 0.3769, 0.6236, 0.5461], ["O", 0.9944, 0.8471, 0.0679], ["Si", 0.2741, 0.8227, 0.6169], ["O", 0.1457, 0.1033, 0.5746], ["O", 0.9702, 0.1667, 0.5312], ["Si", 0.616, 0.6348, 0.5311], ["O", 0.8414, 0.8595, 0.7239], ["O", 0.012, 0.928, 0.8676], ["O", 0.9523, 0.6166, 0.1776], ["Si", 0.2581, 0.5064, 0.1615], ["Si", 0.606, 0.7227, 0.2944], ["Si", 0.919, 0.9743, 0.3279], ["Si", 0.7136, 0.6452, 0.076], ["O", 0.487, 0.9638, 0.7241], ["O", 0.181, 0.8359, 0.9676], ["O", 0.6702, 0.0504, 0.7218], ["Si", 0.5684, 0.0245, 0.6365], ["O", 0.5026, 0.1341, 0.5941], ["Si", 0.9444, 0.3127, 0.0004], ["Si", 0.0592, 0.5902, 0.256], ["O", 0.6363, 0.6535, 0.1817], ["O", 0.67, 0.7848, 0.8057], ["O", 0.9927, 0.979, 0.6559], ["O", 0.2826, 0.8672, 0.7589], ["O", 0.2744, 0.6127, 0.902], ["O", 0.6489, 0.6494, 0.4], ["O", 0.4644, 0.7554, 0.868], ["O", 0.8157, 0.322, 0.9746], ["Si", 0.9248, 0.9568, 0.7672], ["Si", 0.9262, 0.1743, 0.1902], ["O", 0.4488, 0.2343, 0.8857], ["O", 0.9899, 0.4866, 0.7483], ["O", 0.0837, 0.3008, 0.6782], ["O", 0.0138, 0.3216, 0.887], ["O", 0.0077, 0.9649, 0.4342], ["Zr", 0.6499, 0.0006, 0.3634], ["O", 0.8945, 0.8583, 0.2587], ["Si", 0.369, 0.728, 0.2127], ["O", 0.4682, 0.9813, 0.2793], ["Si", 0.7429, 0.1142, 0.8197], ["O", 0.4762, 0.7347, 0.2941], ["O", 0.4939, 0.6817, 0.536], ["Zr", 0.1139, 0.3349, 0.3034], ["O", 0.6009, 0.8542, 0.0079], ["O", 0.2927, 0.6305, 0.4354], ["O", 0.9689, 0.0571, 0.2363], ["O", 0.9702, 0.417, 0.089], ["O", 0.8483, 0.6541, 0.761], ["Si", 0.0776, 0.9111, 0.9891], ["O", 0.3234, 0.7032, 0.643], ["O", 0.8145, 0.9581, 0.0712], ["Si", 0.2023, 0.123, 0.102], ["O", 0.7033, 0.0989, 0.951], ["Si", 0.5023, 0.4232, 0.5881], ["O", 0.394, 0.4981, 0.5821], ["O", 0.3531, 0.6016, 0.1709], ["O", 0.19, 0.4275, 0.8221], ["O", 0.6485, 0.8474, 0.2911], ["O", 0.9687, 0.1984, 0.0605], ["Si", 0.8756, 0.85, 0.1192], ["Si", 0.0895, 0.227, 0.5623], ["Si", 0.3765, 0.0668, 0.2959], ["Si", 0.0692, 0.3857, 0.7837], ["O", 0.7862, 0.4566, 0.8068], ["Si", 0.0256, 0.0453, 0.5465], ["O", 0.1511, 0.5818, 0.1606], ["O", 0.3215, 0.0809, 0.7938], ["O", 0.6351, 0.6457, 0.9607], ["O", 0.3854, 0.8031, 0.0964], ["O", 0.7048, 0.7058, 0.6066], ["O", 0.7789, 0.5313, 0.0799], ["O", 0.1892, 0.8032, 0.509], ["Si", 0.7667, 0.7504, 0.7248], ["O", 0.1574, 0.2163, 0.1817], ["O", 0.4037, 0.4439, 0.8754], ["Si", 0.2098, 0.727, 0.3934], ["O", 0.5902, 0.1541, 0.3902], ["O", 0.2528, 0.4182, 0.2589]]}, "run_times": ["r²SCAN and HSE06 on the channel in our DFT code, 2 runs (3 to 12 atoms): 22 to 28 s each on 16 vCPUs (AMD EPYC, Intel Xeon).", "melt, quench and vibrations of the glass with PET-MAD, 6 runs (114 atoms): 2,374 to 2,482 s each on 4 vCPUs (AMD EPYC).", "r²SCAN relaxation of the glass in our DFT code, 6 runs (114 atoms): 124 to 277 s each on 16 vCPUs (AMD EPYC, Intel Xeon).", "levels of the glass in our DFT code, once with HSE06 and twice with dielectric-dependent PBE0, 6 runs (114 atoms): 188 to 464 s each on 16 vCPUs (AMD EPYC, Intel Xeon).", "melt and quench of the film with PET-MAD, 16 runs (135 atoms): 1,825 to 2,632 s each on 4 vCPUs (AMD EPYC).", "relaxation of the sheet on the film with PET-MAD and D3, 16 runs (171 atoms): 343 to 940 s each on 4 vCPUs (AMD EPYC).", "r²SCAN+rVV10 relaxation of the stack in our DFT code, 16 runs (171 atoms): 66 to 147 s each on 16 vCPUs (AMD EPYC, Intel Xeon)."]}